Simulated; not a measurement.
{"formula": "Cs2SrCeO4", "space_group": "P2/m", "property": "band gap", "method": {"name": "HSE06, without phonons or spin–orbit coupling, but for the values that name the coupling", "program": "dft", "known_error": "In our three tests on gaps that end in an empty f level, HSE06 without spin–orbit coupling lay 0 to 1.1 eV above the measured optical gap."}, "notes": ["Coordinates of k are in the reciprocal axes of the conventional cell."], "structure": {"cell": {"a": 6.39, "b": 3.703, "c": 7.182, "beta": 107.66}, "sites": [["Cs", "1a", 0, 0, 0], ["Cs", "1e", 0.5, 0.5, 0], ["Sr", "1f", 0, 0.5, 0.5], ["Ce", "1g", 0.5, 0, 0.5], ["O", "2m", 0.2623, 0, 0.6663], ["O", "2n", 0.2976, 0.5, 0.3282]], "relaxed_in": "r²SCAN", "starting_structure": "a calculated one from the Alexandria database"}, "values": {"band_gap_eV": 3.93, "gap_type": "indirect", "valence_top_at": "Γ", "conduction_bottom_at": "zone-boundary point k = (0.5, 0.5, 0)", "least_direct_gap_eV": 3.99, "least_direct_gap_at": "Γ", "band_gap_with_spin_orbit_eV": 3.85}, "ground_state": {"method": "r²SCAN", "program": "dft", "energy_above_hull_meV_per_atom": 0, "band_gap_eV": 2.37, "magnetic_order": "none"}, "notes_on_the_results": {"notes": ["The gap with spin–orbit coupling is HSE06's, less the 0.08 eV that the coupling takes from the gap in r²SCAN on this structure."]}, "run_times": {"this_property": ["HSE06 single point with band energies (8 atoms, 54 k-points, bands at 6 k-points): 84 s on 16 vCPUs (Intel Xeon).", "r²SCAN+SOC single point with band energies (8 atoms, 54 k-points, with a search for the band edges over many further k-points): 13 s on 16 vCPUs (Intel Xeon).", "Together these used 26 vCPU-minutes.", "Of these, the runs added for a study of the band edges with spin–orbit coupling (methods run: r²SCAN+SOC) used 3.5 vCPU-minutes.", "A calculation may also rest on runs that weren't added for it."]}}